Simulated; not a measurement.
{"formula": "Y5Sc3S8", "space_group": "R-3m", "property": "band gap", "method": {"name": "HSE06, without phonons or spin–orbit coupling", "program": "dft", "known_error": "In our tests HSE06 closed several narrow gaps, of up to 0.3 eV, and an optical one of 0.75 eV. A zero can also be false where the real crystal has a lower symmetry."}, "notes": ["The calculation keeps the crystal's symmetry, so it could miss a gap that needs orbitals or charges to order, or atoms to pair."], "structure": {"cell": {"a": 7.66, "c": 18.738}, "sites": [["Y", "3a", 0, 0, 0], ["Y", "3b", 0, 0, 0.5], ["Y", "9d", 0.5, 0, 0.5], ["Sc", "9e", 0.5, 0, 0], ["S", "6c", 0, 0, 0.2554], ["S", "18h", 0.163, 0.837, 0.587]], "relaxed_in": "r²SCAN", "starting_structure": "a calculated one from the Alexandria database"}, "values": {"band_gap_eV": 0.0}, "ground_state": {"method": "r²SCAN", "program": "dft", "energy_above_hull_meV_per_atom": 24, "band_gap_eV": 0.0, "magnetic_order": "none"}, "run_times": {"this_property": ["HSE06 single point with band energies (16 atoms, 4×4×4 k-mesh, bands at 5 k-points): 43 s on 16 vCPUs (AMD EPYC)."]}}